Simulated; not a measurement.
{"formula": "MnCo2Ni5", "space_group": "Fmm2", "property": "relaxed structure and formation energy", "method": {"name": "r²SCAN", "program": "dft", "known_error": "On magnetic metals in our tests, it missed measured formation enthalpies by 0.08 eV per atom and volumes by 2% on average. Its competing phases and elements may have used any of our builds. Put on one zero, their energies agreed within 0.13 meV per atom in nine of ten, but about one magnetic run in fifty ended in another state."}, "notes": ["A learned potential took the relaxation's first steps, and DFT finished it. No distortion of lower symmetry was looked for, except any that an order of spins or orbitals brings, so the crystal may be unstable against one.", "The hull is built from a list of measured and predicted phases of these elements, in the same method. Most of those were relaxed by a learned potential and then loosely by DFT, which in a few left the potential's cell as it was.", "In our tests the cohesive energies of 22 transition metals missed by 0.4 eV per atom on average, and a compound carries its elements' errors in proportion.", "The states at the Fermi level are averaged over about 0.1 eV.", "A label such as Ni1 counts that element's sites, in the structure's order.", "Our list of phases has no other structure of this formula, so none was compared.", "r²SCAN puts the magnetic metals Cr, Fe and Co too low in energy beside many of their compounds, so one that has been made can seem unstable, most of all where that element is among its competing phases. In our tests, the formation energies of CoSb, Co₂P, Zr₂Co, HfCo₂, FeGe, FeSi and Cr₃Si lay about 0.1 to 0.2 eV per atom above measured ones, but those of Pt's alloys with Cr or Fe (CrPt₃, FePt, FePt₃ and Fe₃Pt) lay about as far below.", "r²SCAN can give a metal moments that are too large, or that the real one lacks, and can choose the wrong order."], "structure": {"cell": {"a": 4.951, "b": 8.158, "c": 8.679}, "sites": [["Mn", "4a", 0, 0, 0], ["Co", "8c", 0, 0.241, 0.3347], ["Ni", "4a", 0, 0, 0.5014], ["Ni", "8b", 0.25, 0.25, 0.085], ["Ni", "8d", 0.2475, 0, 0.7504]], "relaxed_in": "r²SCAN", "before_relaxation": {"source": "a calculated one from the Alexandria database", "space_group": "Fmm2", "cell": {"a": 5.009, "b": 8.197, "c": 8.743}, "sites": [["Mn", "4a", 0, 0, 0], ["Co", "8c", 0, 0.2437, 0.3317], ["Ni", "4a", 0, 0, 0.4994], ["Ni", "8b", 0.25, 0.25, 0.0831], ["Ni", "8d", 0.2473, 0, 0.7505]]}}, "values": {"formation_energy_eV_per_atom": -0.066, "energy_above_hull_meV_per_atom": 47, "cohesive_energy_eV_per_atom": 4.56, "band_gap_eV": 0.0, "states_at_fermi_level_per_eV_per_atom": 0.74, "unenhanced_sommerfeld_coefficient_mJ_per_K2_per_mol_of_atoms": 1.75, "density_g_per_cm3": 8.84, "volume_Å3_per_atom": 10.95, "magnetic_order": "ferromagnetic", "kind_of_order_is_decided_in_this_method": true, "net_moment_μB_per_formula_unit": 11.02, "dimensions_of_bonding": 3, "is_polar": true, "nearest_neighbours_Å": {"Co–Ni": 2.44, "Ni–Ni": 2.45, "Mn–Ni": 2.48}, "neighbours": {"Mn": "10 Ni at 2.48 to 2.51 Å and 2 Co at 2.55 Å [anticuboctahedron]", "Co": "9 Ni (3 at 2.44, 4 at 2.50 and 2 at 2.55 Å), 2 Co at 2.48 Å and 1 Mn at 2.55 Å [anticuboctahedron]", "Ni1": "2 Co at 2.44 Å, 2 Mn at 2.48 Å and 8 Ni (2 at 2.48, 4 at 2.49 and 2 at 2.51 Å) [anticuboctahedron]", "Ni2": "6 Ni (2 at 2.48 and 4 at 2.49 Å), 4 Co at 2.50 Å and 2 Mn at 2.50 Å [anticuboctahedron]", "Ni3": "4 Co (2 at 2.44 and 2 at 2.55 Å), 6 Ni at 2.45 to 2.51 Å and 2 Mn at 2.49 and 2.51 Å [anticuboctahedron]"}, "lowest_mixture_of_other_formulas": [{"formula": "CoNi", "space_group": "Pmma", "share_of_atoms": 0.5, "formation_energy_eV_per_atom": -0.024, "structure_is_from": "our own calculations"}, {"formula": "MnNi3", "space_group": "Pm-3m", "share_of_atoms": 0.5, "formation_energy_eV_per_atom": -0.203, "structure_is_from": "the Materials Project"}], "energy_above_that_mixture_meV_per_atom": 47}, "notes_on_the_results": {"notes": ["The formation energy is relative to antiferromagnetic δ-Mn (lower in r²SCAN than its usual form), ferromagnetic fcc Co (lower in r²SCAN than its usual form) and ferromagnetic fcc Ni.", "The relaxed crystal is itself among the listed phases, one from Alexandria."]}, "run_times": {"relaxation_and_ground_state": ["The learned potential PET-OMat, first guess at the structure, which DFT may not use (8 atoms): 8 s on 4 vCPUs (AMD EPYC).", "r²SCAN single point, 4 runs (8 atoms, spin-polarised): from 23 s to 44 s (both of those: 8×8×8 k-mesh, light settings) on 4 vCPUs (Intel Xeon), summing to 2.0 min.", "r²SCAN single point, 10 runs (spin-polarised): from 26 s (16 atoms, 256 k-points, light settings) to 71 s (16 atoms, 480 k-points) on 16 vCPUs (Intel Xeon), summing to 8.4 min.", "r²SCAN relaxation, 3 runs (spin-polarised): from 23 s (8 atoms, 8×8×8 k-mesh, 6 steps) to 4.8 min (16 atoms, 256 k-points, 6 steps) on 16 vCPUs (Intel Xeon), summing to 5.8 min.", "r²SCAN single point with band energies (8 atoms, 960 k-points, bands at 389 k-points, spin-polarised): 78 s on 16 vCPUs (Intel Xeon).", "Together these used 4.3 vCPU-hours."]}}